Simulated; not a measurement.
{"formula": "Ba2MgTe3O12", "space_group": "R-3m", "property": "orbital make-up of the electronic states", "method": {"name": "r²SCAN, with Löwdin's projections of the states", "program": "our DFT code", "known_error": "In our tests on 61 crystals, our DFT code and VASP agreed within 0.05 eV on a centre and 1 point on a share nine times in ten, but another choice of orbitals often changes a share by 10 to 60% of itself, and typically moves a centre by 0.1 eV, or by 0.3 for an early metal's d and 0.7 for a metal's p."}, "notes": ["Our DFT code projects the states on free atoms' orbitals, made orthogonal by Löwdin's method, and our own script averages over energy, so counts and shares are approximate.", "A shell's centre is the mean energy of the middle 80% of its filled states, over all its element's atoms, and its marks are the means around their 10% and 90% points. Its count includes its share of the bonds, so a formally empty shell has one too.", "What a shell has below the lowest energy that is counted, as in the 2s bands of N, O and F, is left out, so its count can be short.", "Energies are from the valence-band top, and states are counted down to −12 eV, or −17 for Ba 5p and Te 5s. A shell may have gaps between its marks, so its centre is a mean and needn't be a level. Weight in a distant band can pull a mark far out, and the centre too.", "The shares of the highest filled and the lowest empty state are means over any states that are degenerate with them. Those within 0.3 eV can differ, since a flatter band nearby can outweigh that state.", "The rest of the states lies in shells that aren't named, such as most elements' outer s, or in no orbital, as between the atoms. Most metals' empty p shells aren't projected on, so their neighbours' counts and shares take in part of that weight.", "The empty d shell of Ba is projected on for the shares, and not for the counts.", "The d shell of Ba is wide enough to take in part of the neighbours' states, so its weight in the filled states can be too high.", "These states are calculated without spin–orbit coupling, which would split Ba 5p and Te 5p.", "The remaining notes are on the crystal's structure and ground state.", "The gap in r²SCAN is typically 20 to 30% too narrow, by our tests."], "values": {"filled_shells": {"Ba 5p": {"electrons_per_atom": 6.0, "centre_eV": -11.58, "lower_mark_eV": -11.7, "upper_mark_eV": -11.4}, "Te 5s": {"electrons_per_atom": 0.7, "centre_eV": -9.6, "lower_mark_eV": -10.9, "upper_mark_eV": -5.8}, "Te 5p": {"electrons_per_atom": 1.3, "centre_eV": -5.66, "lower_mark_eV": -8.4, "upper_mark_eV": -3.1}, "O 2p": {"electrons_per_atom": 5.1, "centre_eV": -2.42, "lower_mark_eV": -6.2, "upper_mark_eV": -0.6}}, "shares_within_0.3_eV_of_the_valence_band_top_percent": {"O 2p": 98, "the rest": 2}, "shares_within_0.3_eV_of_the_conduction_band_bottom_percent": {"O 2p": 39, "Te 5s": 30, "Ba 5d": 1, "the rest": 29}, "shares_of_the_highest_filled_state_percent": {"O 2p": 98, "the rest": 1}, "shares_of_the_lowest_empty_state_percent": {"O 2p": 37, "Te 5s": 29, "Ba 5d": 1, "the rest": 33}}, "structure": {"cell": {"a": 7.28, "c": 17.138}, "sites": [["Ba", "6c", 0, 0, 0.3505], ["Mg", "3a", 0, 0, 0], ["Te", "9d", 0.5, 0, 0.5], ["O", "18h", 0.1307, 0.8693, 0.1916], ["O", "18h", 0.1389, 0.8611, 0.9392]], "relaxed_in": "r²SCAN", "starting_structure": "a calculated one from the Alexandria database"}, "ground_state": {"method": "r²SCAN", "program": "our DFT code", "energy_above_hull_meV_per_atom": 55, "magnetic_order": "none"}, "notes_on_the_results": {"notes": ["The highest energy at which Ba 5p holds most of the states is −11.39 eV, and the next band begins 0.55 eV above that."]}, "run_times": {"this_property": ["Our DFT code, r²SCAN single point with density of states, 2 runs (18 atoms, 5×5×5 k-mesh, 10×10×10 k-mesh for the density of states): 22 to 24 s each on 16 vCPUs (AMD EPYC).", "Of these, the runs added for the analysis of the shells (methods run: r²SCAN) used 6.4 vCPU-minutes.", "Of these, the runs added for the analysis of the band edges (methods run: r²SCAN) used 5.9 vCPU-minutes.", "A calculation may also rest on runs that weren't added for it."]}}